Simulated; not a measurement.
{"formula": "CoGaTeO6", "space_group": "P4_2nm", "property": "spin–orbit splittings at the band edges", "method": {"name": "r²SCAN with spin–orbit coupling", "program": "dft", "known_error": "In our tests on 11 semiconductors with no atom heavier than tellurium, r²SCAN's split-off energies were typically 5% under the measured ones (in Carrier and Wei, arXiv:cond-mat/0403409), while its gaps are usually too narrow, and its spin splittings have had only one test against measurement (Sakano et al., arXiv:1205.3005)."}, "notes": ["The bands, and so the gap, were made self-consistent with spin–orbit coupling, with no atom moved.", "The remaining notes are on the crystal's structure and ground state.", "In a compound of low-spin Fe, Co or Ni without moments, the gap in r²SCAN+U can be too wide as well as too narrow."], "values": {"r²SCAN_gap_without_the_coupling_eV": 1.2, "r²SCAN_gap_with_the_coupling_eV": 1.2, "valence_top_at": "A", "conduction_bottom_at": "A", "valence_spin_splitting_meV": 0, "valence_spin_splitting_coefficient_α_eV_Å": "under 0.05", "conduction_spin_splitting_meV": 0, "conduction_spin_splitting_coefficient_α_eV_Å": "under 0.05"}, "structure": {"cell": {"a": 4.493, "c": 8.894}, "sites": [["Co", "2a", 0, 0, 0], ["Ga", "2a", 0, 0, 0.3315], ["Te", "2a", 0, 0, 0.6656], ["O", "4c", 0.1907, 0.1907, 0.8341], ["O", "4c", 0.1948, 0.1948, 0.1637], ["O", "4c", 0.1977, 0.1977, 0.5017]], "relaxed_in": "r²SCAN+U (U = 2.3 eV on Co)", "starting_structure": "a guess, made by putting other elements into another crystal's structure, and relaxing or resizing it with learned potentials"}, "ground_state": {"method": "r²SCAN+U", "program": "dft", "energy_above_hull_meV_per_atom": 1, "magnetic_order": "none"}, "notes_on_the_results": {"notes": ["Without the coupling, neither edge is a threefold level that lies clear of the other bands, so no split-off energy is given.", "Spins at the valence edge: the band's two branches lie within 1 meV of each other. Near A they have no splitting that is linear in k, or one with a coefficient under 0.05 eV Å. The fit gives about 0.031, which is too small to be resolved here.", "Spins at the conduction edge: the band's two branches lie within 1 meV of each other. Near A they have no splitting that is linear in k, or one with a coefficient under 0.05 eV Å. The fit gives about 0.021, which is too small to be resolved here."]}, "run_times": {"this_property": ["r²SCAN single point, 2 runs (18 atoms): 10 s (75 k-points) and 20 s (216 k-points) on 4 vCPUs (AMD EPYC).", "r²SCAN single point with band energies, 2 runs (18 atoms, 75 k-points): 21 s (bands at 3 k-points) and 26 s (bands at 59 k-points) on 4 vCPUs (AMD EPYC).", "r²SCAN+SOC single point with band energies (18 atoms, 75 k-points, with a search for the band edges over many further k-points): 46 s on 16 vCPUs (AMD EPYC).", "Together these used 17 vCPU-minutes."]}}